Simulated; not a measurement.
{"material": "amorphous SiO₂/largely crystalline HfO₂ with an oxide layer of 50% Lu and 50% Y", "family": "dipole layers between amorphous silica and largely crystalline hafnia", "design": {"dopant": "Lu", "codopant": "Y", "share": 50}, "added_cations_1e14_per_cm2": {"Lu": 3.63, "Y": 3.63}, "method": "Learned potentials made this structure. NEP89 quenched the two films, and PET-MAD relaxed them, and then, with every mass set to 25 u, melted the middle of the stack at 5000 K, held it at 3200 K for 4.5 ps, cooled it to 1400 K in 9 ps and then to 100 K, and relaxed it. r²SCAN at 500 eV (PAW, Γ point, dipole correction) then relaxed it for up to 12 steps, towards 0.12 eV/Å. Atoms tagged 0 stayed where the potentials put them, and those tagged 2 moved as one body. The undoped stacks' and crystalline oxides' values were calculated beforehand in the DFT code, with the same PAW files. A threshold shift is the vacuum step of a blank, which is the same stack with a layer of HfO₂, less this stack's.", "check_against_measurements": "This method missed its check: for six elements, differences between mean shifts were 0.32 V off, where 0.25 was allowed and predicting no change gives 0.44. That supports a large change's direction, and not its size. The other quantities are unchecked. No measured shift was compared for Lu. Measured with Y alone, in other stacks: −0.14 V for 0.1 nm of its oxide, and −0.22 V for 0.7 nm (Zheng et al., IEEE Transactions on Electron Devices, 2022).", "limits": "There is no silicon channel, gate metal or fixed charge, and the layer was put at the interface by hand. The potentials have no explicit long-range electrostatics. PET-MAD's energies favour large dipoles more than r²SCAN's do, so it probably exaggerates differences between layers. The slab's free faces can set its gap. The melt's height is fixed by an assumed volume for each oxide, which the added thickness mostly repeats.", "note": "This is one small glass. Its step scatters from glass to glass by 0.6 to 1.2 V, depending on the layer, so only the mean of many is a prediction. A state's shares are as the DFT code divides it among the atoms, and another division would give other shares.", "zero_of_the_shifts": "The blank only adds HfO₂ to HfO₂, which should shift nothing, yet its vacuum step lies 0.26 ± 0.05 V from that of the stack with no layer, for an unknown cause. So the zero of these shifts is unsure by about that much, and those from the blank were mostly more negative than the measured ones.", "threshold_shift_of_all_cells_V": {"mean": -0.373, "standard_error": 0.077, "cells": 128, "mean_from_the_stack_with_no_layer": -0.108}, "r2SCAN": {"vacuum_step_hafnia_less_silica_eV": -1.646, "slab_gap_eV": 3.54, "highest_filled_state_shares": {"O": 0.87, "Si": 0.0, "Hf": 0.01, "Lu": 0.08, "Y": 0.04}, "lowest_empty_state_shares": {"O": 0.39, "Si": 0.0, "Hf": 0.61, "Lu": 0.0, "Y": 0.0}, "threshold_shift_V": 0.357, "largest_force_left_eV_per_angstrom": 0.057, "dopants": {"Lu": {"effective_coordination_number": 4.64, "oxygen_bond_angstrom": 2.191, "share_of_its_oxygens_on_Si": 0.47, "share_of_its_oxygens_on_Hf": 0.41}, "Y": {"effective_coordination_number": 5.38, "oxygen_bond_angstrom": 2.25, "share_of_its_oxygens_on_Si": 0.25, "share_of_its_oxygens_on_Hf": 0.75}}, "Si_O_Si_bridges": 42, "oxygens_on_one_Si": 12, "O_O_bonds": 0}, "structure_from_the_learned_potentials": {"cell_angstrom": [10.5, 10.5, 29.0], "elements": "O O O Si O Si Si Si Si O O O Si O O Si O O Si O Si O O Si O Si O Si O Si O O O O O Si O O Si O Si O O O O O O Si O O O O O O O Si O Si Si Si Si O Si O O O O O Si O O O O Hf O Hf Hf O O O O O O O O O Hf Hf O O O Hf O Hf O O O O Hf O Hf O O O Hf O Hf Hf O O O O Hf Hf Hf O Hf Hf O Hf O O O Hf Hf Hf O O O Hf O Hf O O O O O O O O Hf O O O Lu Lu O O Lu Y O O Y Y O O O O O O Lu Y O O", "tags": "10100111100101111100001100001000111111010101001000010001111010110101010022122122122221112121112222212211211121221221111211112212122111212111122211111111111111111111", "positions_angstrom": [[3.007, 5.261, 10.068], [8.64, 5.703, 7.522], [2.314, 9.842, 9.152], [5.654, 4.928, 6.712], [6.681, 10.021, 8.822], [6.151, 1.046, 9.13], [0.306, 1.542, 13.272], [3.561, 6.382, 11.125], [1.707, 4.876, 9.207], [6.353, 4.644, 8.158], [8.553, 8.902, 7.404], [9.663, 1.407, 19.332], [1.719, 0.686, 8.503], [1.03, 2.597, 12.182], [3.024, 5.948, 12.589], [8.881, 9.985, 11.695], [5.178, 0.744, 10.422], [10.084, 0.325, 12.458], [2.967, 1.622, 5.934], [2.766, 3.223, 5.623], [8.082, 9.222, 8.901], [2.188, 3.916, 7.992], [0.457, 7.249, 13.512], [0.073, 10.243, 16.694], [8.873, 7.211, 5.375], [7.969, 4.474, 8.369], [9.904, 9.843, 5.363], [2.728, 4.519, 6.576], [1.369, 10.074, 17.781], [0.227, 0.651, 5.904], [0.451, 7.987, 6.744], [4.494, 1.259, 5.44], [9.426, 2.261, 10.703], [9.094, 9.833, 10.035], [8.241, 4.426, 9.935], [3.138, 8.457, 9.212], [1.333, 1.635, 9.724], [7.34, 7.847, 9.587], [8.563, 2.838, 5.981], [3.983, 1.208, 16.161], [8.208, 5.837, 5.951], [7.113, 2.151, 9.775], [2.876, 1.287, 7.528], [7.492, 3.263, 12.291], [8.455, 3.114, 7.595], [5.592, 3.574, 5.847], [5.165, 6.536, 10.836], [9.53, 8.482, 6.19], [0.432, 0.506, 7.519], [6.58, 5.996, 5.904], [1.726, 0.815, 5.242], [2.784, 7.748, 10.638], [4.114, 5.325, 6.838], [0.811, 6.047, 8.53], [7.326, 1.817, 5.566], [9.457, 7.068, 12.845], [7.45, 0.246, 11.945], [5.816, 10.487, 11.759], [5.831, 7.918, 10.229], [1.43, 6.865, 7.278], [7.989, 3.056, 10.804], [1.761, 5.754, 6.127], [0.471, 2.597, 10.647], [0.739, 4.14, 10.263], [8.563, 4.352, 5.295], [5.765, 8.892, 11.522], [5.712, 1.647, 7.679], [4.745, 8.478, 9.134], [5.797, 2.002, 6.108], [8.863, 8.484, 12.286], [2.737, 7.598, 7.909], [9.898, 2.016, 5.6], [8.265, 3.006, 21.945], [9.739, 10.006, 23.33], [1.537, 6.287, 18.141], [9.741, 3.006, 23.33], [1.902, 8.255, 22.226], [6.6, 8.217, 20.005], [0.535, 4.754, 23.697], [3.015, 6.505, 21.942], [1.604, 1.215, 14.204], [5.736, 6.507, 21.748], [8.594, 1.257, 23.758], [3.343, 4.756, 23.756], [8.263, 6.509, 21.946], [4.284, 3.054, 18.031], [3.036, 4.814, 18.384], [5.662, 10.153, 19.628], [0.534, 8.256, 23.7], [8.587, 6.542, 14.14], [5.735, 10.006, 21.749], [8.084, 8.254, 18.219], [1.61, 1.181, 20.078], [0.202, 6.462, 19.592], [0.488, 3.005, 21.742], [5.783, 1.255, 23.705], [3.017, 3.006, 21.941], [8.594, 8.258, 23.758], [4.489, 3.004, 23.332], [4.029, 6.775, 18.543], [7.152, 1.257, 22.234], [3.342, 1.256, 23.755], [1.092, 5.047, 14.829], [1.577, 8.309, 19.892], [7.154, 4.757, 22.232], [6.882, 3.175, 18.062], [5.647, 6.355, 19.656], [0.147, 10.046, 19.639], [0.486, 10.004, 21.743], [9.424, 6.538, 17.952], [0.486, 6.506, 21.743], [8.595, 4.758, 23.757], [2.64, 8.139, 18.022], [7.15, 8.257, 22.235], [1.904, 4.754, 22.226], [4.437, 4.695, 19.887], [0.426, 2.932, 19.668], [3.637, 1.262, 14.263], [6.989, 4.805, 20.069], [4.486, 10.005, 23.333], [9.511, 8.285, 19.832], [4.015, 9.568, 18.531], [1.655, 4.728, 20.131], [8.178, 4.819, 18.154], [1.903, 1.256, 22.226], [9.739, 6.506, 23.329], [9.644, 4.541, 19.517], [5.784, 4.755, 23.702], [1.58, 3.148, 17.973], [4.487, 6.504, 23.332], [5.738, 3.005, 21.748], [5.147, 3.249, 16.117], [4.453, 1.288, 19.829], [6.884, 9.996, 18.056], [3.341, 8.256, 23.754], [0.103, 9.325, 15.44], [0.534, 1.257, 23.697], [6.925, 1.286, 20.1], [8.238, 8.092, 16.285], [9.466, 9.803, 17.854], [5.616, 2.959, 19.656], [3.014, 10.006, 21.942], [8.263, 10.007, 21.945], [5.782, 8.256, 23.707], [3.189, 6.341, 14.904], [10.343, 7.256, 15.596], [6.822, 6.423, 17.954], [9.837, 2.535, 14.102], [7.817, 3.349, 14.376], [6.738, 6.812, 15.363], [4.921, 0.412, 13.017], [4.89, 7.401, 14.783], [8.04, 1.328, 17.498], [3.059, 1.149, 18.203], [9.72, 5.849, 11.846], [9.054, 3.907, 16.591], [4.19, 3.084, 14.33], [2.165, 7.741, 16.148], [6.451, 4.639, 15.44], [6.806, 2.006, 15.654], [0.983, 5.169, 12.718], [0.502, 3.281, 15.939], [10.16, 1.279, 16.51], [3.696, 4.894, 16.447]]}, "structure_after_r2SCAN": {"cell_angstrom": [10.5, 10.5, 29.0], "elements": "O O O Si O Si Si Si Si O O O Si O O Si O O Si O Si O O Si O Si O Si O Si O O O O O Si O O Si O Si O O O O O O Si O O O O O O O Si O Si Si Si Si O Si O O O O O Si O O O O Hf O Hf Hf O O O O O O O O O Hf Hf O O O Hf O Hf O O O O Hf O Hf O O O Hf O Hf Hf O O O O Hf Hf Hf O Hf Hf O Hf O O O Hf Hf Hf O O O Hf O Hf O O O O O O O O Hf O O O Lu Lu O O Lu Y O O Y Y O O O O O O Lu Y O O", "tags": "10100111100101111100001100001000111111010101001000010001111010110101010022122122122221112121112222212211211121221221111211112212122111212111122211111111111111111111", "positions_angstrom": [[2.97, 5.253, 10.087], [8.64, 5.703, 7.522], [2.334, 9.845, 9.148], [5.654, 4.928, 6.712], [6.681, 10.021, 8.822], [6.139, 1.041, 9.128], [0.313, 1.472, 13.225], [3.594, 6.377, 11.097], [1.693, 4.868, 9.197], [6.353, 4.644, 8.158], [8.553, 8.902, 7.404], [9.754, 1.234, 19.271], [1.719, 0.686, 8.503], [1.009, 2.556, 12.151], [3.078, 5.952, 12.567], [8.884, 9.942, 11.661], [5.168, 0.706, 10.414], [10.106, 0.259, 12.407], [2.967, 1.622, 5.934], [2.766, 3.223, 5.623], [8.082, 9.222, 8.901], [2.188, 3.916, 7.992], [0.438, 7.202, 13.402], [0.157, 10.15, 16.61], [8.873, 7.211, 5.375], [7.969, 4.474, 8.369], [9.904, 9.843, 5.363], [2.728, 4.519, 6.576], [1.453, 9.932, 17.68], [0.227, 0.651, 5.904], [0.451, 7.987, 6.744], [4.494, 1.259, 5.44], [9.407, 2.233, 10.666], [9.113, 9.818, 10.013], [8.241, 4.415, 9.93], [3.162, 8.463, 9.195], [1.336, 1.616, 9.731], [7.36, 7.826, 9.545], [8.563, 2.838, 5.981], [4.006, 1.09, 16.05], [8.208, 5.837, 5.951], [7.08, 2.154, 9.783], [2.876, 1.287, 7.528], [7.519, 3.258, 12.286], [8.455, 3.114, 7.595], [5.592, 3.574, 5.847], [5.189, 6.489, 10.769], [9.53, 8.482, 6.19], [0.432, 0.506, 7.519], [6.58, 5.996, 5.904], [1.726, 0.815, 5.242], [2.831, 7.754, 10.626], [4.114, 5.325, 6.838], [0.811, 6.047, 8.53], [7.326, 1.817, 5.566], [9.436, 7.007, 12.732], [7.46, 0.212, 11.909], [5.837, 10.426, 11.717], [5.852, 7.878, 10.174], [1.43, 6.865, 7.278], [7.98, 3.046, 10.791], [1.761, 5.754, 6.127], [0.446, 2.574, 10.621], [0.724, 4.109, 10.232], [8.563, 4.352, 5.295], [5.792, 8.834, 11.476], [5.712, 1.647, 7.679], [4.768, 8.454, 9.089], [5.797, 2.002, 6.108], [8.83, 8.441, 12.242], [2.737, 7.598, 7.909], [9.898, 2.016, 5.6], [8.36, 2.839, 21.838], [9.834, 9.838, 23.223], [1.631, 6.11, 18.07], [9.836, 2.838, 23.223], [1.996, 8.088, 22.12], [6.7, 8.06, 19.908], [0.63, 4.586, 23.59], [3.11, 6.338, 21.835], [1.613, 1.164, 14.155], [5.831, 6.34, 21.641], [8.689, 1.089, 23.651], [3.437, 4.588, 23.649], [8.358, 6.341, 21.839], [4.414, 2.906, 17.93], [3.125, 4.648, 18.311], [5.741, 9.988, 19.522], [0.629, 8.089, 23.594], [8.58, 6.422, 14.007], [5.83, 9.838, 21.642], [8.177, 8.113, 18.131], [1.714, 1.021, 19.981], [0.294, 6.301, 19.492], [0.583, 2.837, 21.635], [5.878, 1.088, 23.598], [3.112, 2.838, 21.835], [8.689, 8.09, 23.652], [4.584, 2.837, 23.225], [4.115, 6.613, 18.441], [7.247, 1.089, 22.127], [3.436, 1.089, 23.648], [1.115, 4.957, 14.679], [1.679, 8.144, 19.787], [7.248, 4.589, 22.125], [7.065, 3.015, 18.014], [5.74, 6.199, 19.548], [0.238, 9.892, 19.542], [0.58, 9.837, 21.636], [9.515, 6.424, 17.88], [0.581, 6.339, 21.636], [8.69, 4.591, 23.65], [2.722, 7.984, 17.93], [7.245, 8.089, 22.128], [1.999, 4.586, 22.12], [4.548, 4.532, 19.792], [0.516, 2.758, 19.564], [3.645, 1.148, 14.169], [7.095, 4.673, 19.971], [4.58, 9.838, 23.226], [9.605, 8.144, 19.749], [4.092, 9.415, 18.436], [1.757, 4.544, 20.038], [8.272, 4.692, 18.021], [1.998, 1.088, 22.119], [9.834, 6.339, 23.223], [9.753, 4.368, 19.362], [5.878, 4.587, 23.595], [1.675, 2.98, 17.876], [4.581, 6.337, 23.225], [5.833, 2.837, 21.641], [5.166, 3.125, 15.991], [4.558, 1.139, 19.719], [6.952, 9.839, 17.943], [3.436, 8.088, 23.647], [0.144, 9.27, 15.328], [0.629, 1.089, 23.591], [7.024, 1.108, 19.991], [8.321, 7.953, 16.197], [9.551, 9.665, 17.755], [5.74, 2.801, 19.548], [3.108, 9.838, 21.836], [8.358, 9.839, 21.839], [5.877, 8.088, 23.6], [3.198, 6.215, 14.855], [10.374, 7.185, 15.476], [6.911, 6.285, 17.853], [9.844, 2.425, 14.077], [7.892, 3.336, 14.368], [6.764, 6.74, 15.277], [4.953, 0.287, 12.995], [4.872, 7.324, 14.865], [8.105, 1.154, 17.402], [3.149, 1.003, 18.109], [9.746, 5.846, 11.689], [9.148, 3.89, 16.408], [4.235, 2.956, 14.202], [2.119, 7.586, 16.089], [6.457, 4.573, 15.428], [6.86, 1.933, 15.582], [1.014, 5.169, 12.579], [0.615, 3.195, 15.831], [10.245, 1.196, 16.479], [3.659, 4.703, 16.344]]}, "run_times": ["melt and quench of 2 cells with the learned potential PET-MAD, 64 runs (164 atoms): 2,047 to 5,212 s each on 4 vCPUs (AMD EPYC, Intel Xeon).", "r²SCAN relaxation, 128 runs (164 atoms): 135 to 1,045 s each on 16 vCPUs (AMD EPYC, Intel Xeon).", "HSE06 single point, 4 runs (164 atoms): 810 to 1,024 s each on 16 vCPUs (Intel Xeon)."]}